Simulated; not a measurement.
{"series": "The Al-rich antiphase boundary on (1 0 0), with the vector 1/2[1 -1 1], in CsCl type conductors", "what_changes": "the conductor", "about": "These values are gathered from the members' own records, and the series may have further members that aren't given here. A pair of members is compared in the methods that have both. The methods disagree on it if two put it in opposite orders, each by more than any stated margin, and it's otherwise too close to tell if one is within that margin. Signs are counted likewise. A percentage is null where the mean size is within the margin. Agreement between methods doesn't show that they're right.", "quantities": [{"quantity": "the specific resistance at 300 K, in fΩ m²", "methods_and_checks": [{"for": ["CoAl (CsCl type)"], "about": "A resistance is from the Landauer transmission, and leaves out the perfect crystals' ballistic one. We found no usable measurement of the resistance of a boundary or fault in such a compound. On elemental metals' clean boundaries this method missed its lab check, as in earlier studies, since real polycrystals resisted up to several times as much. These energies haven't been compared with measurements."}, {"for": ["IrAl (CsCl type)", "NiAl (CsCl type)", "OsAl (CsCl type)", "RhAl (CsCl type)", "RuAl (CsCl type)", "ScAl (CsCl type)"], "about": "Plane-wave DFT, of a sharp fault that r²SCAN relaxed. A resistance is from the Landauer transmission, and leaves out the perfect crystals' ballistic one. We found no usable measurement of the resistance of a boundary or fault in such a compound. On elemental metals' clean boundaries this method missed its lab check, as in earlier studies, since real polycrystals resisted up to several times as much. These energies haven't been compared with measurements."}], "members": [{"member": "CoAl (CsCl type)"}, {"member": "IrAl (CsCl type)", "r²SCAN": 2.21, "PBEsol": 2.07, "LAK": 2.71, "PBEsol+SOC": 3.49}, {"member": "NiAl (CsCl type)", "r²SCAN": 0.557, "PBEsol": 0.517, "LAK": 0.59}, {"member": "OsAl (CsCl type)", "r²SCAN": 2.86, "PBEsol": 2.89, "LAK": 2.95, "PBEsol+SOC": 3.39}, {"member": "RhAl (CsCl type)", "r²SCAN": 1.17, "PBEsol": 1.21, "LAK": 1.23}, {"member": "RuAl (CsCl type)", "r²SCAN": 1.9, "PBEsol": 1.94, "LAK": 1.88}, {"member": "ScAl (CsCl type)", "note": "Moments lower the cell by 0.02 eV in r²SCAN (with up to 0.3 μB). Not every method gains by them, so they may be a functional's error. The energy takes that state, unrelaxed, but the structure and the resistance are those of the higher state without spin.", "r²SCAN": 2.2, "PBEsol": 2.16, "LAK": 2.22}]}]}